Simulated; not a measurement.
{"formula": "FeCo2Ga4", "space_group": "I4/mmm", "property": "Bader charges", "method": {"name": "r²SCAN, with Bader's analysis of the density", "program": "our DFT code", "known_error": "In our tests on over 100 crystals, our DFT code's and VASP's mean charges of an element differed by 0.01 e in the median, and by about 0.3 e at most, in perchlorates, where our DFT code's match a calculation with all the electrons."}, "notes": ["A Bader charge is not an oxidation state: in a salt it's usually smaller, and in an alloy it also counts how the atoms share the space.", "Our own script averages the atoms' charges, and gives any maximum of the density on a bond between two like atoms of a non-metal or metalloid to those atoms.", "Electrons between the atoms, as in an electride, count as an atom's unless the density has a maximum there.", "The remaining notes are on the crystal's structure and ground state.", "r²SCAN puts the magnetic metals Cr, Fe and Co too low in energy beside many of their compounds, so one that has been made can seem unstable, most of all where that element is among its competing phases.", "r²SCAN can give a metal moments that are too large, or that the real one lacks, and can choose the wrong order."], "values": {"mean_charges_e": {"Fe": -0.12, "Co": -0.3, "Ga": 0.18}, "mean_basin_volumes_Å3": {"Fe": 12.3, "Co": 12.6, "Ga": 13.8}}, "structure": {"cell": {"a": 5.677, "c": 5.766}, "sites": [["Fe", "2a", 0, 0, 0], ["Co", "4c", 0, 0.5, 0], ["Ga", "8f", 0.25, 0.25, 0.25]], "relaxed_in": "r²SCAN", "starting_structure": "a calculated one from the Alexandria database"}, "ground_state": {"method": "r²SCAN", "program": "our DFT code", "energy_above_hull_meV_per_atom": 78, "magnetic_order": "ferrimagnetic"}, "run_times": {"this_property": ["Our DFT code, r²SCAN single point with Bader charges (7 atoms, 864 k-points, spin-polarised): 49 s on 4 vCPUs (AMD EPYC)."]}}